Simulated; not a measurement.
{"formula": "MgB7", "space_group": "Imma", "property": "Bader charges", "method": {"name": "r²SCAN, with Bader's analysis of the density", "program": "our DFT code", "known_error": "In our tests on over 100 crystals, our DFT code's and VASP's mean charges of an element differed by 0.01 e in the median, and by about 0.3 e at most, in perchlorates, where our DFT code's match a calculation with all the electrons."}, "notes": ["Sites are numbered by element in the order of the structure's list, and are given only where an element's atoms differ by 0.05 e or more.", "A Bader charge is not an oxidation state: in a salt it's usually smaller, and in an alloy it also counts how the atoms share the space.", "Our own script averages the atoms' charges, and gives any maximum of the density on a bond between two like atoms of a non-metal or metalloid to those atoms.", "The remaining notes are on the crystal's structure and ground state.", "The gap in r²SCAN is typically 20 to 30% too narrow, by our tests."], "structure": {"cell": {"a": 5.957, "b": 10.436, "c": 8.1}, "sites": [["Mg", "4c", 0.25, 0.25, 0.25], ["Mg", "4e", 0, 0.25, 0.6348], ["B", "8h", 0, 0.0825, 0.1761], ["B", "8h", 0, 0.1411, 0.3843], ["B", "8h", 0, 0.1662, 0.9755], ["B", "16j", 0.1557, 0.0637, 0.8368], ["B", "16j", 0.2468, 0.078, 0.0447]], "relaxed_in": "r²SCAN", "starting_structure": "a measured one from the Crystallography Open Database"}, "values": {"mean_charges_e": {"Mg": 1.7, "B": -0.24}, "charges_of_unlike_sites_e": {"B1": -0.33, "B2": -0.57, "B3": -0.12, "B4": -0.21, "B5": -0.14}, "mean_basin_volumes_Å3": {"Mg": 5.0, "B": 8.3}}, "ground_state": {"method": "r²SCAN", "program": "our DFT code", "energy_above_hull_meV_per_atom": 0, "magnetic_order": "none"}, "run_times": {"this_property": ["Our DFT code, r²SCAN single point with Bader charges (32 atoms, 160 k-points): 17 s on 16 vCPUs (Intel Xeon)."]}}